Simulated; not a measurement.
{"formula": "ScRu2Si2", "space_group": "Pbcm", "property": "electric field gradients and quadrupole couplings", "method": {"name": "r²SCAN", "program": "dft", "known_error": "In our tests on 74 crystals, none a known magnet or with a U, 83 quadrupole couplings lay typically 10% from the measured ones, but small ones can be far off, and in four salts with nearly degenerate d orbitals Fe's Mössbauer splittings were mostly 1.6 to 3 times too large."}, "notes": ["The gradients are for atoms at rest. Vzz is the tensor's principal value of largest size. A coupling is the size of eQVzz/h, for the isotope's tabulated quadrupole moment Q (Stone, IAEA, INDC(NDS)-0833, 2021). A site's number counts its element's sites in the structure's order.", "The gradients are those of the magnetic state, whose order, uneven filling of the orbitals or slight distortion can give a site a gradient or an asymmetry that the structure's symmetry forbids. Where it makes a site's atoms differ, the largest is given. An NQR line leaves out the hyperfine field of that order, which would split it.", "The remaining notes are on the crystal's structure and ground state.", "r²SCAN can give a metal moments that are too large, or that the real one lacks, and can choose the wrong order."], "caution": "The crystal's structure or ground state is in some doubt; see the notes after the results.", "structure": {"cell": {"a": 7.642, "b": 7.327, "c": 5.22}, "sites": [["Sc", "4d", 0.2447, 0.0958, 0.25], ["Ru", "4c", 0.8854, 0.25, 0], ["Ru", "4d", 0.3834, 0.4886, 0.25], ["Si", "4c", 0.542, 0.25, 0], ["Si", "4d", 0.0816, 0.4484, 0.25]], "relaxed_in": "r²SCAN", "starting_structure": "a guess, made by putting other elements into another crystal's structure, and relaxing or resizing it with learned potentials"}, "values": {"sites": {"Sc": {"Vzz_1e21_V_per_m2": 1.58, "asymmetry": 0.06, "Vzz_axis": "at 65° to its shortest bond (to Si)", "isotope": "45Sc", "quadrupole_coupling_size_MHz": 8.41, "highest_NQR_line_MHz": 1.8}, "Ru1": {"Vzz_1e21_V_per_m2": -8.88, "asymmetry": 0.17, "isotope": "101Ru", "quadrupole_coupling_size_MHz": 98.8, "highest_NQR_line_MHz": 29.5}, "Ru2": {"Vzz_1e21_V_per_m2": -8.26, "asymmetry": 0.1, "isotope": "101Ru", "quadrupole_coupling_size_MHz": 91.9, "highest_NQR_line_MHz": 27.5}, "Si1": {"Vzz_1e21_V_per_m2": -5.17, "asymmetry": 0.63}, "Si2": {"Vzz_1e21_V_per_m2": -4.7, "asymmetry": 0.62}}}, "ground_state": {"method": "r²SCAN", "program": "dft", "energy_above_hull_meV_per_atom": 14, "magnetic_order": "antiferromagnetic"}, "notes_on_the_results": {"notes": ["Among the atoms of Sc, Vzz lies along 2 different directions.", "At Ru1, Ru2, Si1 and Si2, a coarser mesh of k-points may change the gradient by up to a quarter, or by 0.04 × 10²¹ V/m² where it is small.", "The remaining notes are on the crystal's structure and ground state.", "The ground state leaves out spin–orbit coupling, which is strong on Ru, and can change or remove the moments, and with them the order and any gap."]}, "run_times": {"this_property": ["r²SCAN single point with electric field gradients, 2 runs (20 atoms, spin-polarised): 70 s (300 k-points) and 2.1 min (648 k-points) on 16 vCPUs (AMD EPYC)."]}}